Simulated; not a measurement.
{"formula": "CuGaTe2", "space_group": "I-42d", "property": "relaxed structure and ground state", "method": {"name": "HSEsol", "program": "dft", "in_general": "The crystal is relaxed with density functional theory in a plane-wave PAW code, using HSEsol, a hybrid of PBEsol with a quarter of exact exchange at short range, with spin. DFT starts from a learned potential's guess (PET-MAD or PET-OMat) where that lies near the starting structure, and from the starting structure too where the guess goes far. A few collinear magnetic orders are tried wherever a moment survives, and the relaxation keeps the starting symmetry unless such an order lowers it. All this is at 0 K, for perfectly ordered crystals, without zero-point energy, spin–orbit coupling, a Hubbard U or long-range dispersion forces. Here r²SCAN relaxes each crystal first and searches its magnetic orders. HSEsol then relaxes it again on a coarser k-mesh, and its energy is corrected to the usual mesh by the change that r²SCAN shows between the two. In HSE06, where we tested it, that leaves an error of about 2 meV per atom in an insulator, and up to 20 in a metal. Where both functionals give a crystal no moments and a gap of over 0.15 eV, and r²SCAN shows that the coarser mesh displaces its structure, that is corrected in the same way.", "caveats": ["Spin–orbit coupling, which is left out, may narrow this gap. In our tests on 257 tellurides, pooled over methods from PBE and r²SCAN to hybrids and G₀W₀, it took 0.2 eV off the gap in the median, and up to 0.6.", "HSEsol keeps HSE06's screening length, which HSE06's authors chose partly by its agreement with 13 solids' measured band gaps, and this crystal may have been among them."]}, "structure": {"cell": {"a": 5.988, "c": 11.895}, "sites": [["Cu", "4a", 0, 0, 0], ["Ga", "4b", 0, 0, 0.5], ["Te", "8d", 0.2412, 0.25, 0.125]], "relaxed_in": "HSEsol", "starting_structure": "a calculated one from the Materials Project", "before_relaxation": {"space_group": "I-42d", "cell": {"a": 6.025, "c": 12.025}, "sites": [["Cu", "4a", 0, 0, 0], ["Ga", "4b", 0, 0, 0.5], ["Te", "8d", 0.2386, 0.25, 0.125]]}}, "values": {"volume_Å3_per_atom": 26.66, "density_g_per_cm3": 6.05, "formation_energy_eV_per_atom": -0.403, "band_gap_eV": 1.4, "least_direct_gap_eV": 1.4, "magnetic_order": "none"}, "measured": ["Measured at an unlisted temperature: a = 5.994 Å and c = 11.910 Å (Hahn et al., Zeitschrift für anorganische und allgemeine Chemie 271, 153, 1953; COD 1542204). The relaxed volume is 0.3% smaller. Only the cell is compared, since that entry's coordinates are uncertain."], "notes_on_the_results": {"notes": ["Relaxed CuGaTe₂: space group I-42d, 8 atoms in the primitive cell, 26.66 Å³ per atom, 6.05 g/cm³", "Neighbours: Cu has 4 Te at 2.56 Å [CuTe₄ tetrahedron]. Ga has 4 Te at 2.62 Å [GaTe₄ tetrahedron]. Te has 2 Cu at 2.56 Å and 2 Ga at 2.62 Å.", "Formation energy: −0.403 eV per atom, from fcc Cu (space group Fm-3m), α-Ga (space group Cmce) and trigonal Te (space group P3_121).", "Magnetism: no moments. No lower state with moments came from a search in r²SCAN, or from a start with high spins in HSEsol.", "r²SCAN had relaxed the crystal to 27.33 Å³ per atom.", "Band gap (HSEsol): 1.40 eV, direct, at Γ. Spin–orbit coupling, which is left out, may narrow this gap. In our tests on 257 tellurides, pooled over methods from PBE and r²SCAN to hybrids and G₀W₀, it took 0.2 eV off the gap in the median, and up to 0.6. On this structure r²SCAN's gap is 0.88 eV, and direct."]}, "run_times": {"this_calculation": ["r²SCAN single point, 5 runs (8 atoms): from 6 s (75 k-points) to 11 s (256 k-points) on 4 vCPUs (AMD EPYC), summing to 46 s.", "r²SCAN relaxation (8 atoms, 5×5×5 k-mesh, 4 steps): 10 s on 4 vCPUs (AMD EPYC).", "HSEsol single point, 4 runs (8 atoms, 75 k-points): from 49 s to 5.4 min (spin-polarised) on 16 vCPUs, summing to 8.8 min.", "PBEsol+U single point (8 atoms, 16 k-points, spin-polarised): 5 s on 4 vCPUs (AMD EPYC).", "HSEsol relaxation (8 atoms, 75 k-points, 4 steps): 4.9 min on 16 vCPUs (Intel Xeon).", "r²SCAN single point with band energies, 2 runs (8 atoms, 147 k-points): 9 s (bands at 3 k-points) and 21 s (bands at 70 k-points) on 4 vCPUs (AMD EPYC).", "HSEsol single point with band energies (8 atoms, 75 k-points, bands at 2 k-points): 39 s on 16 vCPUs (AMD EPYC).", "Together these used 3.9 vCPU-hours."]}}